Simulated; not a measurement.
{"formula": "K2MnZr2Se6", "space_group": "C2/m", "property": "band gap", "method": {"name": "HSE06, without phonons or spin–orbit coupling", "program": "dft", "known_error": "In our tests on eight chalcogenides of divalent manganese, HSE06 missed the measured gap by 0.3 eV on average, and was about 1 eV too narrow in the one oxide."}, "notes": ["Whether the gap is direct is judged in the zone of the magnetic cell, which is twice as large as the crystal's primitive cell and folds its bands.", "The remaining notes are on the crystal's structure and ground state.", "r²SCAN+rVV10 can choose the wrong magnetic order, or give one to a crystal that really has none."], "structure": {"cell": {"a": 6.728, "b": 11.651, "c": 8.016, "beta": 106.03}, "sites": [["K", "4g", 0, 0.165, 0], ["Mn", "2c", 0, 0, 0.5], ["Zr", "4h", 0, 0.3329, 0.5], ["Se", "4i", 0.2745, 0, 0.3027], ["Se", "8j", 0.234, 0.1675, 0.697]], "relaxed_in": "r²SCAN+rVV10", "starting_structure": "a calculated one from the Alexandria database"}, "values": {"band_gap_eV": 1.78, "gap_type": "indirect", "least_direct_gap_eV": 1.82}, "ground_state": {"method": "r²SCAN+rVV10", "program": "dft", "energy_above_hull_meV_per_atom": 0, "band_gap_eV": 1.15, "magnetic_order": "antiferromagnetic"}, "run_times": {"this_property": ["HSE06 single point with band energies (22 atoms, 18 k-points, bands at 7 k-points, spin-polarised): 84 s on 32 vCPUs (Intel Xeon)."]}}